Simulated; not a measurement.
{"formula": "ScFe2Pt9", "space_group": "P4/mmm", "property": "relaxed structure and formation energy", "method": {"name": "r²SCAN", "program": "our DFT code", "known_error": "On magnetic metals in our tests, it missed measured formation enthalpies by 0.08 eV per atom and volumes by 2% on average. Its competing phases and elements may have used any of our builds. Put on one zero, their energies agreed within 0.13 meV per atom in nine of ten, but about one magnetic run in fifty ended in another state."}, "notes": ["A learned potential took the relaxation's first steps, and DFT finished it. No distortion of lower symmetry was looked for, except any that an order of spins or orbitals brings, so the crystal may be unstable against one.", "The values with spin–orbit coupling rest on a further run, with no atom moved and the spins started along c. All the others leave it out. In our tests on six compounds, our DFT code and VASP differed by 0.01 eV per atom on average in the coupling's effect on the formation energy.", "The hull is built from a list of measured and predicted phases of these elements, in the same method. Most of those were relaxed by a learned potential and then loosely by DFT, which in a few left the potential's cell as it was.", "In our tests the cohesive energies of 22 transition metals missed by 0.4 eV per atom on average, and a compound carries its elements' errors in proportion.", "The states at the Fermi level are averaged over about 0.1 eV.", "A label such as Pt1 counts that element's sites, in the structure's order.", "The formation energy is relative to hcp Sc (ferromagnetic in r²SCAN, unlike the real metal; the moments lower that metal by about 40 meV per Sc atom), ferromagnetic bcc Fe and fcc Pt.", "Our list of phases has no other structure of this formula, so none was compared.", "r²SCAN puts the magnetic metals Cr, Fe and Co too low in energy beside many of their compounds, so one that has been made can seem unstable, most of all where that element is among its competing phases. In our tests, the formation energies of CoSb, Co₂P, Zr₂Co, HfCo₂, FeGe, FeSi and Cr₃Si lay about 0.1 to 0.2 eV per atom above measured ones, but those of Pt's alloys with Cr or Fe (CrPt₃, FePt, FePt₃ and Fe₃Pt) lay about as far below.", "A non-collinear magnetic order, of which none was calculated, may be lower.", "r²SCAN can give a metal moments that are too large, or that the real one lacks, and can choose the wrong order."], "structure": {"cell": {"a": 3.929, "c": 11.688}, "sites": [["Sc", "1a", 0, 0, 0], ["Fe", "2g", 0, 0, 0.3382], ["Pt", "1c", 0.5, 0.5, 0], ["Pt", "2e", 0, 0.5, 0.5], ["Pt", "2h", 0.5, 0.5, 0.3363], ["Pt", "4i", 0, 0.5, 0.1736]], "relaxed_in": "r²SCAN", "before_relaxation": {"source": "a calculated one from the Alexandria database", "space_group": "P4/mmm", "cell": {"a": 3.951, "c": 11.836}, "sites": [["Sc", "1a", 0, 0, 0], ["Fe", "2g", 0, 0, 0.336], ["Pt", "1c", 0.5, 0.5, 0], ["Pt", "2e", 0, 0.5, 0.5], ["Pt", "2h", 0.5, 0.5, 0.3364], ["Pt", "4i", 0, 0.5, 0.1735]]}}, "values": {"formation_energy_eV_per_atom": -0.569, "energy_above_hull_meV_per_atom": 3, "cohesive_energy_eV_per_atom": 5.94, "band_gap_eV": 0.0, "states_at_fermi_level_per_eV_per_atom": 0.66, "unenhanced_sommerfeld_coefficient_mJ_per_K2_per_mol_of_atoms": 1.55, "density_g_per_cm3": 17.6, "volume_Å3_per_atom": 15.03, "magnetic_order": "antiferromagnetic", "kind_of_order_is_decided_in_this_method": true, "net_moment_μB_per_formula_unit": 0.0, "formation_energy_with_spin_orbit_eV_per_atom": -0.545, "band_gap_with_spin_orbit_eV": 0.0, "states_at_fermi_level_with_spin_orbit_per_eV_per_atom": 0.67, "dimensions_of_bonding": 3, "is_polar": false, "nearest_neighbours_Å": {"Fe–Pt": 2.73, "Pt–Pt": 2.73, "Sc–Pt": 2.78}, "neighbours": {"Sc": "12 Pt (4 at 2.78 and 8 at 2.82 Å) [cuboctahedron]", "Fe": "12 Pt (4 at 2.73, 4 at 2.75 and 4 at 2.78 Å) [cuboctahedron]", "Pt1": "4 Sc at 2.78 Å and 8 Pt at 2.82 Å [cuboctahedron]", "Pt2": "4 Fe at 2.73 Å and 8 Pt (4 at 2.74 and 4 at 2.78 Å) [cuboctahedron]", "Pt3": "8 Pt (4 at 2.73 and 4 at 2.74 Å) and 4 Fe at 2.78 Å [cuboctahedron]", "Pt4": "8 Pt (2 at 2.73, 4 at 2.78 and 2 at 2.82 Å), 2 Fe at 2.75 Å and 2 Sc at 2.82 Å [cuboctahedron]"}, "shortest_distances_of_other_pairs_Å": {"Fe–Fe": 3.78, "Sc–Sc": 3.93, "Sc–Fe": 3.95}, "lowest_mixture_of_other_formulas": [{"formula": "FePt3", "space_group": "Pm-3m", "share_of_atoms": 0.667, "formation_energy_eV_per_atom": -0.297, "structure_is_from": "the Materials Project"}, {"formula": "ScPt3", "space_group": "Pm-3m", "share_of_atoms": 0.333, "formation_energy_eV_per_atom": -1.119, "structure_is_from": "the Materials Project"}], "energy_above_that_mixture_meV_per_atom": 3}, "run_times": {"relaxation_and_ground_state": ["The learned potential PET-OMat, first guess at the structure, which DFT may not use (12 atoms): 9 s on 4 vCPUs (AMD EPYC).", "Our DFT code, r²SCAN single point, 5 runs (12 atoms): from 10 s (50 k-points, spin-polarised) to 30 s (256 k-points, spin-polarised, light settings) on 4 vCPUs (AMD EPYC), summing to 1.7 min.", "Our DFT code, r²SCAN single point, 13 runs (spin-polarised): from 12 s (24 atoms, 128 k-points, light settings) to 64 s (24 atoms, 400 k-points) on 16 vCPUs (AMD EPYC), summing to 4.8 min.", "Our DFT code, r²SCAN relaxation, 3 runs (spin-polarised, 5 steps): from 15 s (12 atoms, 196 k-points) to 44 s (24 atoms, 120 k-points) on 16 vCPUs (AMD EPYC), summing to 85 s.", "Our DFT code, r²SCAN single point with band energies (24 atoms, 400 k-points, bands at 77 k-points, spin-polarised): 57 s on 16 vCPUs (AMD EPYC).", "Our DFT code, r²SCAN single point with density of states (24 atoms, 98 k-points, 784-point k-mesh for the density of states, spin-polarised): 41 s on 16 vCPUs (AMD EPYC).", "Our DFT code, r²SCAN+SOC single point with density of states (24 atoms, 98 k-points, 784-point k-mesh for the density of states): 3.0 min on 16 vCPUs (AMD EPYC).", "Together these used 3.0 vCPU-hours."]}}